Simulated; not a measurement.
{"formula": "UFe4P12", "space_group": "Im-3", "property": "Bader charges", "method": {"name": "r²SCAN, with Bader's analysis of the density", "program": "our DFT code", "known_error": "In our tests on over 100 crystals, our DFT code's and VASP's mean charges of an element differed by 0.01 e in the median, and by about 0.3 e at most, in perchlorates, where our DFT code's match a calculation with all the electrons."}, "notes": ["A Bader charge is not an oxidation state: in a salt it's usually smaller, and in an alloy it also counts how the atoms share the space.", "Our own script averages the atoms' charges, and gives any maximum of the density on a bond between two like atoms of a non-metal or metalloid to those atoms.", "The values leave out spin–orbit coupling.", "The remaining notes are on the crystal's structure and ground state.", "A partly filled 5f shell has several states in r²SCAN, and a calculation can end in one that is up to 0.1 eV per atom above the lowest, with another gap and another ranking of the magnetic orders.", "The ground state's moments on uranium are the spins alone, without the orbital moments that spin–orbit coupling brings. The real moments on uranium, and their order, may be quite different, or they may vanish.", "r²SCAN can choose the wrong magnetic order, or give one to a crystal that really has none."], "caution": "The crystal's structure or ground state is in some doubt; see the notes after the results.", "values": {"mean_charges_e": {"U": 1.76, "Fe": 0.26, "P": -0.23}, "mean_basin_volumes_Å3": {"U": 18.0, "Fe": 9.8, "P": 14.6}}, "structure": {"cell": {"a": 7.746}, "sites": [["U", "2a", 0, 0, 0], ["Fe", "8c", 0.25, 0.25, 0.25], ["P", "24g", 0, 0.1511, 0.35]], "relaxed_in": "r²SCAN", "starting_structure": "a calculated one from the Materials Project"}, "ground_state": {"method": "r²SCAN", "program": "our DFT code", "energy_above_hull_meV_per_atom": 0, "magnetic_order": "ferromagnetic", "kind_of_order_is_decided_in_this_method": false}, "notes_on_the_results": {"notes": ["The remaining notes are on the crystal's structure and ground state.", "In r²SCAN, a gap as narrow as this crystal's is often half the real one, or less."]}, "run_times": {"this_property": ["Our DFT code, r²SCAN single point with Bader charges (34 atoms, 96 k-points, spin-polarised): 1.9 min on 16 vCPUs (AMD EPYC)."]}}